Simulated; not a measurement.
{"formula": "Y5Al2Se2", "space_group": "Cmce", "property": "magnetic ground state among collinear orders", "method": {"name": "r²SCAN", "program": "dft", "known_error": "On metals with no moment on V to Ni or in an f shell in our tests, it told rightly whether a magnet has a net moment or is an antiferromagnet in 4 of 7, gave moments to 7 of 18 that have no magnetic order, and made weak magnets' moments several times too large. Its competing phases and elements may have used any of our builds. Put on one zero, their energies agreed within 0.13 meV per atom in nine of ten, but about one magnetic run in fifty ended in another state."}, "notes": ["The moments are spins alone, and a site's is that within a sphere whose radius is about 0.4 of its atom's shortest bond.", "A label such as Y1 counts that element's sites, in the structure's order.", "The polarisation is averaged over about 0.1 eV."], "caution": "Some of these results are doubtful; see the notes after them.", "values": {"magnetic_order": "ferromagnetic", "kind_of_order_is_decided_in_this_method": true, "net_moment_μB_per_formula_unit": 2.82, "magnetisation_T": 0.15, "site_moments_μB": {"Y1": 0.3, "Y2": 0.24, "Al": -0.03}, "spin_polarisation_at_fermi_level_percent": 37, "list_of_orders": [{"order": "parallel spins", "energy_meV_per_magnetic_atom": 0}, {"order": "no moments", "energy_meV_per_magnetic_atom": 8.7}, {"order": "another order (0.2 μB on only 1/5 of the Y)", "energy_meV_per_magnetic_atom": 8.9}]}, "structure": {"cell": {"a": 14.926, "b": 7.78, "c": 7.779}, "sites": [["Y", "4a", 0, 0, 0], ["Y", "16g", 0.138, 0.17, 0.3346], ["Al", "8f", 0, 0.1224, 0.6213], ["Se", "8d", 0.2008, 0, 0]], "relaxed_in": "r²SCAN", "starting_structure": "a calculated one from the Alexandria database"}, "ground_state": {"method": "r²SCAN", "program": "dft", "energy_above_hull_meV_per_atom": 68}, "notes_on_the_results": {"notes": ["By their coarse meshes of k-points, the list's energies can be several meV off.", "The pairs that Se bridges at over 140° are Y–Se–Y at 5.71 to 5.84 Å (142 to 144°). DFT often gives a metal weak moments that the real one lacks, so this one's may not be real.", "This is the lowest state found from ten collinear starts. The list's distances and energies, per Y, are from rougher runs with fewer k-points, on the structure relaxed from parallel spins. With the two compared states relaxed and with the full k-points, the best other state lies 7.6 meV per Y higher.", "It isn't a half-metal: the minority spin has a gap of 0.16 eV, but the Fermi level lies 0.07 eV above it."]}}